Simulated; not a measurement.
{"series": "Ni(CH2CHCH2)(CH2CCH2)* → Ni(CH2CHCH2)* + CH2CCH2*, on the clean faces of conductors", "what_changes": "the face", "about": "These values are gathered from the members' own records, and the series may have further members that aren't given here. A pair of members is compared in the methods that have both. The methods disagree on it if two put it in opposite orders, each by more than any stated margin, and it's otherwise too close to tell if one is within that margin. Signs are counted likewise. A percentage is null where the mean size is within the margin. Agreement between methods doesn't show that they're right.", "quantities": [{"quantity": "the reaction's energy, in eV", "methods_and_checks": ["Plane-wave PAW DFT. rev-vdW-DF2 made the structures and vibrations, from starts that learned potentials proposed, and r²SCAN+rVV10, optB88-vdW and RPBE are single points on those structures. optB88-vdW is close kin to rev-vdW-DF2, so their agreement shows little, and RPBE has no dispersion, so it binds large fragments too weakly. A star marks what is adsorbed. Each fragment is alone in its cell on a clean face, where a film that grows is crowded and rough. Energies are electronic, with no zero-point energy unless they say so. Against 9 binding energies of H, O and small molecules on Ru, Rh and Ir, derived from measurements, the mean absolute error was 0.33 eV (29% of the mean size) in rev-vdW-DF2, 0.49 (43%) in r²SCAN+rVV10, 0.33 (29%) in optB88-vdW and 0.29 (25%) in RPBE. In rev-vdW-DF2, all of them were too strong. RPBE's error is mostly that of NH₃ and two alkanes, which it binds too weakly or not at all. In rev-vdW-DF2, 7 differences between them of over 0.2 eV (0.61 on average) were 25% off, and 100% had the right sign. So rev-vdW-DF2 missed our pass mark (0.2 eV and 25%, with differences under 50% off and 85% right in sign). Trends between faces are barely tested. No measured case had a halogen, a precursor or a large ligand, or was on Mo or a compound. In all 26 whole reactions that were checked against tabulated enthalpies (of metal halides, carbonyls and RuO₄), all four methods put the way from the gaseous precursor to the film too far uphill, by a mean 1.6 to 1.9 eV a molecule (47% to 57% of the mean size). Their spread doesn't show this error, and how it's shared among the steps is unknown."], "members": [{"member": "NiSi₂(111)", "rev-vdW-DF2": -0.61, "r²SCAN+rVV10": -0.7, "optB88-vdW": -0.49, "RPBE": -0.6}, {"member": "δ-Ni₂Si(100)", "rev-vdW-DF2": 0.01, "r²SCAN+rVV10": -0.07, "optB88-vdW": 0.11, "RPBE": -0.01}], "agreement": {"margin": 0.05, "all methods but RPBE": {"on_each_member's_sign": {"agree": 1, "disagree": 1}, "on_each_pair's_order": {"agree": 1, "disagree": 0}}, "all methods": {"on_each_member's_sign": {"agree": 1, "disagree": 1}, "on_each_pair's_order": {"agree": 1, "disagree": 0}}, "r²SCAN+rVV10 against rev-vdW-DF2": {"on_each_member's_sign": {"agree": 1, "disagree": 0, "too_close_to_tell": 1}, "on_each_pair's_order": {"agree": 1, "disagree": 0}, "mean_difference": -0.085, "mean_absolute_difference_as_percent_of_the_mean_size": 27.4, "mean_absolute_difference_in_changes_between_members_as_percent_of_their_mean_size": 1.6}, "optB88-vdW against rev-vdW-DF2": {"on_each_member's_sign": {"agree": 1, "disagree": 0, "too_close_to_tell": 1}, "on_each_pair's_order": {"agree": 1, "disagree": 0}, "mean_difference": 0.11, "mean_absolute_difference_as_percent_of_the_mean_size": 35.5, "mean_absolute_difference_in_changes_between_members_as_percent_of_their_mean_size": 3.2}, "RPBE against rev-vdW-DF2": {"on_each_member's_sign": {"agree": 1, "disagree": 0, "too_close_to_tell": 1}, "on_each_pair's_order": {"agree": 1, "disagree": 0}, "mean_difference": -0.005, "mean_absolute_difference_as_percent_of_the_mean_size": 4.8, "mean_absolute_difference_in_changes_between_members_as_percent_of_their_mean_size": 4.8}}}, {"quantity": "the barrier, as the rise from the reactants to the highest of them, the top and the products, in eV", "methods_and_checks": ["Plane-wave PAW DFT. rev-vdW-DF2 made the structures and vibrations, from starts that learned potentials proposed, and r²SCAN+rVV10, optB88-vdW and RPBE are single points on those structures. optB88-vdW is close kin to rev-vdW-DF2, so their agreement shows little, and RPBE has no dispersion, so it binds large fragments too weakly. A star marks what is adsorbed. Each fragment is alone in its cell on a clean face, where a film that grows is crowded and rough. Energies are electronic, with no zero-point energy unless they say so. Against 15 barriers of small molecules on Ru, Rh, Ir and NiAl, derived from measurements (three are those of functionals that match molecular beams, one of them RPBE), the mean absolute error was 0.41 eV (46% of the mean size) in rev-vdW-DF2, 0.50 (55%) in r²SCAN+rVV10, 0.35 (39%) in optB88-vdW and 0.16 (18%) in RPBE. On average rev-vdW-DF2 put the 7 from the gas 0.56 eV (77%) too low, the 5 splittings on the surface 0.29 eV (31%) too low and the 3 recombinations 0.28 eV (22%) too high. In rev-vdW-DF2, 29 differences between them of over 0.2 eV (0.87 on average) were 58% off, and 86% had the right sign. So rev-vdW-DF2 missed our pass mark (0.2 eV and 25%, with differences under 50% off and 85% right in sign). RPBE met it. Trends between faces are barely tested. No measured case had a halogen, a precursor or a large ligand, or was on Mo or a silicide. In all 26 whole reactions that were checked against tabulated enthalpies (of metal halides, carbonyls and RuO₄), all four methods put the way from the gaseous precursor to the film too far uphill, by a mean 1.6 to 1.9 eV a molecule (47% to 57% of the mean size). Their spread doesn't show this error, and how it's shared among the steps is unknown."], "members": [{"member": "NiSi₂(111)", "rev-vdW-DF2": 0.66, "r²SCAN+rVV10": 0.7, "optB88-vdW": 0.7, "RPBE": 0.67}, {"member": "δ-Ni₂Si(100)", "rev-vdW-DF2": 0.45, "r²SCAN+rVV10": 0.42, "optB88-vdW": 0.55, "RPBE": 0.53}], "agreement": {"margin": 0.05, "all methods but RPBE": {"on_each_member's_sign": {"agree": 2, "disagree": 0}, "on_each_pair's_order": {"agree": 1, "disagree": 0}}, "all methods": {"on_each_member's_sign": {"agree": 2, "disagree": 0}, "on_each_pair's_order": {"agree": 1, "disagree": 0}}, "r²SCAN+rVV10 against rev-vdW-DF2": {"on_each_member's_sign": {"agree": 2, "disagree": 0}, "on_each_pair's_order": {"agree": 1, "disagree": 0}, "mean_difference": 0.005, "mean_absolute_difference_as_percent_of_the_mean_size": 6.3, "mean_absolute_difference_in_changes_between_members_as_percent_of_their_mean_size": 33.3}, "optB88-vdW against rev-vdW-DF2": {"on_each_member's_sign": {"agree": 2, "disagree": 0}, "on_each_pair's_order": {"agree": 1, "disagree": 0}, "mean_difference": 0.07, "mean_absolute_difference_as_percent_of_the_mean_size": 12.6, "mean_absolute_difference_in_changes_between_members_as_percent_of_their_mean_size": 28.6}, "RPBE against rev-vdW-DF2": {"on_each_member's_sign": {"agree": 2, "disagree": 0}, "on_each_pair's_order": {"agree": 1, "disagree": 0}, "mean_difference": 0.045, "mean_absolute_difference_as_percent_of_the_mean_size": 8.1, "mean_absolute_difference_in_changes_between_members_as_percent_of_their_mean_size": 33.3}}}]}